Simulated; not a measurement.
{"material": "amorphous SiO₂/largely crystalline HfO₂ with an oxide layer of 75% Sn and 25% Lu", "family": "dipole layers between amorphous silica and largely crystalline hafnia", "design": {"dopant": "Lu", "codopant": "Sn", "share": 75}, "added_cations_1e14_per_cm2": {"Lu": 1.81, "Sn": 5.44}, "method": "Learned potentials made this structure. NEP89 quenched the two films, and PET-MAD relaxed them, and then, with every mass set to 25 u, melted the middle of the stack at 5000 K, held it at 3200 K for 4.5 ps, cooled it to 1400 K in 9 ps and then to 100 K, and relaxed it. r²SCAN at 500 eV (PAW, Γ point, dipole correction) then relaxed it for up to 12 steps, towards 0.12 eV/Å. Atoms tagged 0 stayed where the potentials put them, and those tagged 2 moved as one body. The undoped stacks' and crystalline oxides' values were calculated beforehand in the DFT code, with the same PAW files. A threshold shift is the vacuum step of a blank, which is the same stack with a layer of HfO₂, less this stack's.", "check_against_measurements": "This method missed its check: for six elements, differences between mean shifts were 0.32 V off, where 0.25 was allowed and predicting no change gives 0.44. That supports a large change's direction, and not its size. The other quantities are unchecked. No measured shift was compared for Lu. No measured shift was compared for Sn.", "limits": "There is no silicon channel, gate metal or fixed charge, and the layer was put at the interface by hand. The potentials have no explicit long-range electrostatics. PET-MAD's energies favour large dipoles more than r²SCAN's do, so it probably exaggerates differences between layers. The slab's free faces can set its gap. The melt's height is fixed by an assumed volume for each oxide, which the added thickness mostly repeats.", "note": "This is one small glass. Its step scatters from glass to glass by 0.6 to 1.2 V, depending on the layer, so only the mean of many is a prediction. A state's shares are as the DFT code divides it among the atoms, and another division would give other shares.", "zero_of_the_shifts": "The blank only adds HfO₂ to HfO₂, which should shift nothing, yet its vacuum step lies 0.26 ± 0.05 V from that of the stack with no layer, for an unknown cause. So the zero of these shifts is unsure by about that much, and those from the blank were mostly more negative than the measured ones. This layer's mean shift is negative from the blank and positive from the stack with no layer, so the calculation doesn't show which way it moves a threshold.", "threshold_shift_of_all_cells_V": {"mean": -0.09, "standard_error": 0.071, "cells": 122, "mean_from_the_stack_with_no_layer": 0.162}, "r2SCAN": {"vacuum_step_hafnia_less_silica_eV": -2.433, "slab_gap_eV": 1.174, "highest_filled_state_shares": {"Si": 0.04, "O": 0.92, "Hf": 0.0, "Sn": 0.0, "Lu": 0.04}, "lowest_empty_state_shares": {"Si": 0.0, "O": 0.52, "Hf": 0.03, "Sn": 0.44, "Lu": 0.0}, "threshold_shift_V": 0.411, "largest_force_left_eV_per_angstrom": 0.935, "dopants": {"Lu": {"effective_coordination_number": 5.13, "oxygen_bond_angstrom": 2.195, "share_of_its_oxygens_on_Si": 0.4, "share_of_its_oxygens_on_Hf": 0.5}, "Sn": {"effective_coordination_number": 4.75, "oxygen_bond_angstrom": 2.034, "share_of_its_oxygens_on_Si": 0.22, "share_of_its_oxygens_on_Hf": 0.61}}, "Si_O_Si_bridges": 44, "oxygens_on_one_Si": 8, "O_O_bonds": 0}, "structure_from_the_learned_potentials": {"cell_angstrom": [10.5, 10.5, 29.0], "elements": "Si O O Si O O Si O O O O O O O O O O O Si Si O Si O O O O Si Si O O Si O O Si Si O Si O Si Si O O O O Si Si O O O O O O O Si Si O O O Si Si Si O O Si O O O Si O O O Si O Hf Hf O Hf O O O Hf O O Hf O O O O O O Hf Hf Hf O O O O Hf O Hf Hf O O Hf Hf O O Hf O Hf Hf O Hf O Hf O Hf O O O O O Hf O O Hf O O O Hf O O O O O O O O O O O Hf O Hf O O O Sn Sn Sn O O Lu O O O O O Sn O O Sn O Lu O O Sn", "tags": "11011001011100100110111101100100010001010000011110010010001101101000101011122212211221222112121122221112122112222112111122112212112121122122111211111111111111111111111", "positions_angstrom": [[4.159, 10.142, 11.48], [3.197, 6.675, 9.72], [6.627, 9.704, 5.328], [6.93, 0.702, 11.105], [4.258, 8.952, 12.523], [6.718, 4.893, 7.522], [4.509, 2.993, 8.235], [5.882, 2.918, 9.058], [7.6, 8.615, 7.62], [1.781, 7.325, 11.949], [4.536, 5.982, 17.928], [6.835, 0.058, 9.569], [5.556, 5.339, 5.185], [1.045, 4.351, 5.846], [3.959, 9.858, 9.861], [8.348, 3.036, 8.185], [1.243, 9.675, 5.459], [7.501, 4.589, 10.169], [2.581, 2.115, 11.988], [0.204, 8.68, 6.236], [1.047, 9.141, 13.551], [4.505, 4.421, 12.739], [2.954, 0.541, 12.23], [1.347, 5.044, 10.857], [4.457, 6.346, 7.305], [7.395, 2.23, 11.338], [2.489, 6.152, 11.104], [7.862, 9.688, 6.405], [9.864, 2.401, 6.149], [9.63, 8.149, 12.033], [4.021, 10.445, 8.345], [7.293, 3.114, 5.737], [2.915, 6.08, 5.212], [0.824, 2.292, 9.586], [3.371, 5.82, 8.367], [4.822, 3.277, 6.656], [7.117, 3.914, 8.766], [9.158, 9.71, 9.522], [1.555, 5.878, 6.101], [8.035, 8.549, 11.925], [3.652, 4.265, 8.785], [3.831, 10.454, 5.224], [1.917, 5.953, 7.683], [3.85, 1.557, 8.434], [6.113, 4.17, 6.184], [0.708, 8.522, 12.047], [7.432, 8.115, 10.416], [2.225, 2.271, 10.417], [5.407, 0.662, 11.601], [1.891, 1.73, 6.078], [5.171, 9.845, 7.363], [0.594, 0.802, 8.981], [8.015, 0.734, 6.894], [0.844, 2.901, 6.582], [7.426, 3.838, 11.636], [9.223, 9.119, 5.727], [2.683, 10.059, 7.509], [0.941, 3.118, 8.196], [0.216, 9.774, 9.245], [7.68, 9.185, 9.209], [2.395, 0.167, 6.023], [1.35, 2.579, 12.914], [6.086, 4.394, 12.389], [8.362, 2.306, 6.715], [0.966, 9.32, 10.621], [4.749, 7.971, 5.306], [0.517, 7.113, 5.844], [4.431, 6.442, 5.69], [7.264, 7.935, 13.155], [0.293, 8.938, 7.843], [10.186, 2.836, 10.57], [5.069, 9.499, 5.764], [10.008, 1.891, 18.089], [6.172, 1.846, 19.628], [8.718, 10.491, 17.555], [3.622, 9.038, 21.996], [4.739, 7.289, 22.284], [6.104, 0.286, 23.757], [4.886, 7.342, 20.24], [3.62, 5.543, 21.996], [4.737, 0.288, 22.282], [7.13, 6.495, 15.89], [7.583, 1.293, 16.489], [7.402, 9.032, 23.385], [3.622, 2.04, 21.994], [10.276, 7.249, 20.306], [8.872, 5.535, 21.996], [6.148, 2.032, 21.798], [8.546, 0.282, 23.807], [0.677, 5.12, 13.772], [8.497, 7.127, 17.434], [2.154, 9.036, 23.389], [0.907, 5.712, 19.582], [3.298, 3.79, 23.808], [9.714, 7.439, 15.877], [5.133, 3.795, 19.852], [8.546, 3.78, 23.806], [4.736, 3.791, 22.282], [8.551, 7.284, 23.813], [7.399, 2.031, 23.383], [3.337, 0.366, 17.738], [5.702, 10.463, 14.751], [1.905, 7.463, 18.738], [2.151, 2.038, 23.384], [0.557, 8.761, 15.498], [0.855, 3.789, 23.758], [8.873, 9.032, 21.995], [0.662, 8.946, 19.618], [2.043, 6.994, 15.741], [9.99, 7.284, 22.288], [9.986, 3.783, 22.283], [0.902, 9.027, 21.805], [7.402, 5.533, 23.385], [10.174, 0.244, 20.215], [5.936, 9.066, 19.591], [3.303, 7.291, 23.815], [0.846, 1.792, 19.571], [7.173, 7.467, 19.138], [2.566, 2.204, 18.493], [4.462, 9.124, 18.158], [6.15, 9.03, 21.801], [6.11, 7.284, 23.758], [3.591, 3.92, 18.038], [2.582, 4.769, 19.483], [6.105, 3.787, 23.756], [2.151, 5.539, 23.388], [9.754, 8.797, 18.248], [0.898, 2.032, 21.8], [7.77, 2.926, 19.45], [9.072, 3.765, 18.284], [6.149, 5.534, 21.8], [5.136, 1.381, 17.932], [0.899, 5.532, 21.802], [10.458, 3.749, 19.989], [1.929, 10.453, 19.158], [3.297, 0.29, 23.807], [8.871, 2.031, 21.992], [5.275, 3.587, 16.789], [0.86, 7.283, 23.763], [0.856, 0.288, 23.758], [4.902, 0.278, 20.26], [5.905, 5.784, 19.445], [7.303, 0.089, 19.199], [9.987, 0.283, 22.283], [7.573, 8.95, 16.865], [3.907, 2.973, 12.34], [7.891, 10.208, 11.965], [0.178, 4.032, 12.133], [3.391, 7.613, 17.19], [6.802, 4.592, 16.034], [6.678, 3.0, 14.704], [4.501, 8.093, 15.53], [6.536, 8.441, 15.021], [3.746, 5.58, 11.931], [2.298, 9.419, 16.514], [8.72, 4.203, 12.546], [2.322, 4.315, 16.624], [7.385, 5.17, 18.082], [5.622, 1.637, 15.877], [8.696, 3.806, 16.262], [10.011, 10.347, 16.0], [8.714, 2.191, 14.853], [9.965, 5.64, 18.166], [3.657, 9.756, 14.426], [3.625, 1.094, 15.835], [4.123, 4.761, 14.302], [2.237, 5.199, 14.899]]}, "structure_after_r2SCAN": {"cell_angstrom": [10.5, 10.5, 29.0], "elements": "Si O O Si O O Si O O O O O O O O O O O Si Si O Si O O O O Si Si O O Si O O Si Si O Si O Si Si O O O O Si Si O O O O O O O Si Si O O O Si Si Si O O Si O O O Si O O O Si O Hf Hf O Hf O O O Hf O O Hf O O O O O O Hf Hf Hf O O O O Hf O Hf Hf O O Hf Hf O O Hf O Hf Hf O Hf O Hf O Hf O O O O O Hf O O Hf O O O Hf O O O O O O O O O O O Hf O Hf O O O Sn Sn Sn O O Lu O O O O O Sn O O Sn O Lu O O Sn", "tags": "11011001011100100110111101100100010001010000011110010010001101101000101011122212211221222112121122221112122112222112111122112212112121122122111211111111111111111111111", "positions_angstrom": [[4.064, 10.008, 11.438], [3.221, 6.681, 9.718], [6.627, 9.704, 5.328], [6.856, 0.585, 11.115], [3.989, 8.677, 12.3], [6.718, 4.893, 7.522], [4.509, 2.993, 8.235], [5.876, 2.932, 9.075], [7.6, 8.615, 7.62], [1.681, 7.174, 11.864], [4.132, 5.254, 17.407], [6.766, 0.015, 9.574], [5.556, 5.339, 5.185], [1.045, 4.351, 5.846], [3.913, 9.829, 9.829], [8.348, 3.036, 8.185], [1.243, 9.675, 5.459], [7.488, 4.543, 10.209], [2.632, 2.054, 11.936], [0.204, 8.68, 6.236], [0.899, 8.892, 13.501], [4.492, 4.29, 12.595], [2.891, 0.458, 12.219], [1.272, 4.971, 10.614], [4.457, 6.346, 7.305], [7.276, 2.125, 11.308], [2.41, 6.048, 10.978], [7.862, 9.688, 6.405], [9.864, 2.401, 6.149], [9.523, 7.975, 11.955], [4.021, 10.445, 8.345], [7.293, 3.114, 5.737], [2.915, 6.08, 5.212], [0.837, 2.226, 9.53], [3.371, 5.82, 8.367], [4.822, 3.277, 6.656], [7.117, 3.914, 8.766], [9.114, 9.761, 9.504], [1.555, 5.878, 6.101], [7.956, 8.437, 11.833], [3.652, 4.265, 8.785], [3.831, 10.454, 5.224], [1.917, 5.953, 7.683], [3.85, 1.557, 8.434], [6.113, 4.17, 6.184], [0.59, 8.346, 11.95], [7.395, 8.075, 10.32], [2.213, 2.223, 10.397], [5.38, 0.406, 11.707], [1.891, 1.73, 6.078], [5.171, 9.845, 7.363], [0.642, 0.745, 8.946], [8.015, 0.734, 6.894], [0.844, 2.901, 6.582], [7.413, 3.711, 11.62], [9.223, 9.119, 5.727], [2.683, 10.059, 7.509], [0.941, 3.118, 8.196], [0.179, 9.751, 9.227], [7.656, 9.189, 9.167], [2.395, 0.167, 6.023], [1.527, 2.767, 12.903], [6.126, 4.326, 12.495], [8.362, 2.306, 6.715], [0.884, 9.244, 10.614], [4.749, 7.971, 5.306], [0.517, 7.113, 5.844], [4.431, 6.442, 5.69], [7.106, 7.767, 12.962], [0.293, 8.938, 7.843], [10.162, 2.654, 10.54], [5.069, 9.499, 5.764], [9.51, 1.244, 17.53], [5.759, 1.253, 19.149], [8.302, 9.901, 17.49], [3.062, 8.371, 21.391], [4.18, 6.623, 21.68], [5.545, -0.38, 23.152], [4.44, 6.654, 19.63], [3.061, 4.876, 21.392], [4.177, -0.378, 21.677], [6.826, 5.865, 15.322], [7.051, 0.718, 16.458], [6.843, 8.365, 22.781], [3.062, 1.374, 21.39], [9.731, 6.675, 19.643], [8.313, 4.869, 21.392], [5.589, 1.366, 21.194], [7.987, -0.384, 23.203], [0.56, 5.25, 13.392], [8.083, 6.407, 16.894], [1.595, 8.37, 22.785], [0.46, 5.056, 19.056], [2.738, 3.124, 23.204], [9.29, 6.892, 15.39], [4.64, 3.14, 19.318], [7.987, 3.114, 23.202], [4.177, 3.125, 21.678], [7.992, 6.618, 23.209], [6.84, 1.365, 22.778], [2.944, -0.277, 17.536], [5.377, 9.876, 14.509], [1.594, 6.794, 18.413], [1.592, 1.372, 22.78], [0.079, 8.276, 15.331], [0.296, 3.122, 23.154], [8.314, 8.365, 21.391], [0.367, 8.286, 19.075], [1.58, 6.42, 15.579], [9.431, 6.617, 21.683], [9.427, 3.117, 21.678], [0.343, 8.361, 21.201], [6.842, 4.866, 22.781], [9.566, -0.456, 19.491], [5.562, 8.336, 19.074], [2.744, 6.624, 23.211], [0.357, 1.163, 19.05], [6.812, 6.705, 18.688], [1.996, 1.548, 17.969], [4.131, 8.471, 17.655], [5.591, 8.364, 21.197], [5.55, 6.618, 23.154], [3.208, 3.148, 17.487], [2.068, 4.055, 18.804], [5.546, 3.12, 23.152], [1.592, 4.873, 22.784], [9.761, 8.424, 17.376], [0.339, 1.366, 21.196], [7.317, 2.418, 19.058], [8.593, 3.134, 17.767], [5.59, 4.868, 21.196], [4.553, 1.064, 17.55], [0.34, 4.866, 21.198], [9.957, 3.101, 19.424], [1.527, 9.891, 18.965], [2.738, -0.376, 23.202], [8.312, 1.365, 21.388], [4.955, 2.974, 16.112], [0.301, 6.617, 23.159], [0.296, -0.378, 23.153], [4.379, -0.393, 19.609], [5.496, 5.083, 18.909], [6.866, -0.532, 18.901], [9.428, -0.384, 21.679], [7.195, 8.32, 16.681], [4.057, 2.802, 12.163], [7.878, 10.118, 11.982], [0.119, 3.981, 11.935], [3.037, 6.948, 16.836], [6.444, 3.961, 15.293], [6.509, 2.082, 14.186], [4.03, 7.472, 15.133], [6.114, 7.912, 14.733], [3.613, 5.391, 11.851], [1.793, 8.887, 16.366], [8.706, 3.964, 12.533], [2.043, 3.542, 16.005], [6.966, 4.474, 17.41], [5.148, 1.027, 15.517], [8.405, 3.055, 15.667], [9.238, 10.055, 15.23], [8.22, 1.231, 14.863], [9.541, 4.971, 17.6], [3.158, 9.208, 14.156], [3.205, 0.42, 15.558], [4.117, 4.576, 14.163], [2.07, 4.765, 14.528]]}, "run_times": ["melt and quench of 2 cells with the learned potential PET-MAD, 64 runs (167 atoms): 2,305 to 6,877 s each on 4 vCPUs (AMD EPYC, Intel Xeon).", "r²SCAN relaxation, 128 runs (167 atoms): 154 to 1,148 s each on 16 vCPUs (AMD EPYC, Intel Xeon).", "HSE06 single point, 4 runs (167 atoms): 559 to 958 s each on 16 vCPUs (AMD EPYC, Intel Xeon)."]}